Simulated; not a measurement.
{"formula": "Zn2NiPoO6", "space_group": "C2/c", "property": "magnetic ground state among collinear orders", "method": {"name": "r²SCAN+U (U = 2.4 eV on Ni)", "program": "dft", "known_error": "On oxides and halides with a U in our tests, it told rightly whether a magnet has a net moment or is an antiferromagnet in 158 of 184, missed measured ordered moments by 0.3 μB on average, and gave an order to 10 of 11 that really have none."}, "notes": ["The moments are spins alone, and a site's is that within a sphere whose radius is about 0.4 of its atom's shortest bond.", "A label such as O1 counts that element's sites, in the structure's order.", "The values with spin–orbit coupling rest on a further run, with no atom moved and the spins started along c. All the others leave it out.", "Nearly all the compounds of Po from which the hull is built are copies of like elements' compounds, so a missing competing phase is likelier than usual."], "caution": "Some of these results are doubtful; see the notes after them.", "values": {"magnetic_order": "antiferromagnetic", "kind_of_order_is_decided_in_this_method": false, "net_moment_μB_per_formula_unit": 0.0, "site_moments_μB": {"Ni": [1.67, -1.67], "O1": [0.1, -0.1], "O3": [0.04, -0.04]}, "with_spin_orbit": {"sizes_of_spin_moments_μB": {"Ni": 1.67}}, "without_it_on_the_same_k_points": {"sizes_of_spin_moments_μB": {"Ni": 1.67}}, "list_of_orders": [{"order": "the ground state's order (spins opposed in none of the Ni–Ni pairs at 3.10 Å and all at 5.66 Å)", "energy_meV_per_magnetic_atom": -0.3}, {"order": "spins opposed in none of the Ni–Ni pairs at 3.10 Å and half at 5.66 Å", "energy_meV_per_magnetic_atom": -0.1}, {"order": "parallel spins", "energy_meV_per_magnetic_atom": 0}, {"order": "spins opposed in half of the Ni–Ni pairs at 3.10 Å and none at 5.66 Å", "energy_meV_per_magnetic_atom": 2.9}, {"order": "spins opposed in all of the Ni–Ni pairs at 3.10 Å and none at 5.66 Å", "energy_meV_per_magnetic_atom": 6.4}]}, "structure": {"cell": {"a": 10.45, "b": 8.747, "c": 5.438, "beta": 112.7}, "sites": [["Zn", "8f", 0.2113, 0.0913, 0.3821], ["Ni", "4e", 0, 0.4151, 0.25], ["Po", "4e", 0, 0.7616, 0.25], ["O", "8f", 0.1082, 0.4144, 1.0054], ["O", "8f", 0.1235, 0.0777, 0.9963], ["O", "8f", 0.1252, 0.2611, 0.5241]], "relaxed_in": "r²SCAN+U (U = 2.4 eV on Ni)", "starting_structure": "a guess, made by putting other elements into another crystal's structure, with its cell estimated from like compounds, by learned potentials and a fit to DFT's volumes"}, "ground_state": {"method": "r²SCAN+U", "program": "dft", "energy_above_hull_meV_per_atom": 64}, "notes_on_the_results": {"notes": ["By their coarse meshes of k-points, the list's energies can be several meV off.", "The magnetic order is undecided, since the lowest states are too close to rank with confidence. One of them has a net moment of 2.0 μB per formula unit, and the values are for another. Spins are parallel out to 5.44 Å, and opposed in all of the Ni–Ni pairs at 5.66 Å and in all at 6.81 Å. The spins form alternating (100) layers, 4.8 Å apart.", "This is the lowest state found from 11 collinear starts. The list's distances and energies, per Ni, are from rougher runs with fewer k-points, on the structure relaxed from parallel spins. With the full k-points, and relaxed only where that promised a gain, this state lies 0.4 meV per Ni below parallel spins. Relaxing this order promised next to no gain, so its structure is the one to which the parallel start relaxed. The list leaves out further states, from +3.2 up.", "The electrons with a U may settle in several states, and this is the lowest that a search found in this cell.", "The crystal comes out as a metal with its U, which suits insulators: a U favours moments, and an order of charges or orbitals that would open a gap can be missed."]}}